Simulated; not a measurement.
{"formula": "CaAu2F8", "space_group": "I422", "property": "elastic stiffness", "method": {"name": "r²SCAN, from the stresses under strains of about 1% with the atoms relaxed, at 0 K", "program": "dft", "known_error": "In our tests of r²SCAN on semiconductors and insulators without moments, the bulk modulus was typically 6% from the measured one (167 crystals), and the shear modulus 4%, mostly too high (57)."}, "notes": ["The constants are the independent ones, in Voigt's notation, with x along a and y in the plane of a and b.", "The first three moduli are a polycrystal's, as Hill's means of Reuss's and Voigt's bounds, and they give the sound speeds and the Debye temperature. The hydrostatic bulk modulus is a single crystal's, in the limit of zero pressure. The minimum conductivity is Cahill's estimate of what vibrations alone would carry in the same solid fully disordered, at high temperature, and isn't the crystal's.", "An elastically stable crystal can still have unstable vibrations.", "The values leave out spin–orbit coupling.", "The remaining notes are on the crystal's structure and ground state.", "In our tests on compounds of Rh, Ir, Pd, Pt or Au with oxygen or a halogen, the gap in r²SCAN was typically 30 to 50% narrower than HSE06's, which may itself be too wide."], "caution": "The crystal's structure or ground state is in some doubt; see the notes after the results.", "values": {"bulk_modulus_GPa": 39.6, "shear_modulus_GPa": 18.3, "young_modulus_GPa": 47.7, "poisson_ratio": 0.3, "elastically_stable": true, "elastic_constants_GPa": {"C11": 51.6, "C12": 31.3, "C13": 30.3, "C33": 73.8, "C44": 22.4, "C66": 23.0}, "density_g_per_cm3": 5.87, "hydrostatic_bulk_modulus_GPa": 39.2, "bulk_modulus_bounds_GPa": [39.2, 40.1], "shear_modulus_bounds_GPa": [17.4, 19.2], "universal_anisotropy_index": 0.54, "bulk_over_shear_modulus": 2.16, "young_moduli_along_x_y_z_GPa": [30.1, 30.1, 51.7], "linear_compressibilities_along_x_y_z_per_TPa": [10.2, 10.2, 5.21], "longitudinal_sound_speed_km_per_s": 3.31, "transverse_sound_speed_km_per_s": 1.77, "mean_sound_speed_km_per_s": 1.97, "debye_temperature_K": 238, "minimum_lattice_thermal_conductivity_W_per_m_K": 0.62}, "structure": {"cell": {"a": 5.62, "c": 10.505}, "sites": [["Ca", "2a", 0, 0, 0], ["Au", "4d", 0, 0.5, 0.25], ["F", "16k", 0.1642, 0.3173, 0.8793]], "relaxed_in": "r²SCAN", "starting_structure": "a calculated one, made by putting other elements into a structure from the Materials Project or the Crystallography Open Database and relaxing it with the learned potential PET-OMat"}, "ground_state": {"method": "r²SCAN", "program": "dft", "energy_above_hull_meV_per_atom": 15, "magnetic_order": "none"}, "notes_on_the_results": {"notes": ["The remaining notes are on the crystal's structure and ground state.", "The crystal lies 15 meV per atom above another structure of this formula, one built by analogy with a form of CdAu₂F₈, in space group P4/mcc."]}, "run_times": {"this_property": ["r²SCAN relaxation in a fixed cell for the elastic constants, 2 runs (11 atoms, 5×5×5 k-mesh, 4 steps): 16 to 19 s each on 16 vCPUs (AMD EPYC).", "r²SCAN relaxation in a fixed cell for the elastic constants, 3 runs (11 atoms, 5×5×5 k-mesh): from 12 s (1 step) to 28 s (4 steps) on 4 vCPUs (AMD EPYC), summing to 67 s.", "Together these used 14 vCPU-minutes."]}}